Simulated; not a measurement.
{"formula": "MgHfZrPd", "space_group": "P4mm", "property": "surface energy and work function", "of": {"face": "(1 0 1)", "terminations": ["half a plane of Hf, with Pd at 0.85 Å beneath it as cut", "half a plane of Hf, with Zr at 0.67 Å beneath it as cut"]}, "method": {"name": "r²SCAN on a slab", "program": "dft", "known_error": "In our r²SCAN tests, work functions were 0.2 eV too low on average and up to 0.7 (37 faces of 16 crystals), and five elements' mean surface energies within 21% of measurement; compounds' are untested."}, "notes": ["The surface stress is rough: in our test on one face of a metal, it went from 0.8 to 1.9 N/m with the mesh and the thickness.", "The cut leaves half of one plane on each side, and a face that ends in a whole plane can have very different values.", "The slab's two sides differ, so its energy and stress are their means, and any pair of numbers is in the order of the terminations.", "The slab is bare and stoichiometric. A learned potential (PET-OMat) chose its cut and starting positions, from which r²SCAN relaxed it, with its middle held. A reconstruction may have been missed, and no other thickness was tried.", "The values leave out spin–orbit coupling."], "structure": {"cell": {"a": 3.267, "c": 7.467}, "sites": [["Mg", "1a", 0, 0, 0], ["Hf", "1a", 0, 0, 0.4246], ["Zr", "1b", 0.5, 0.5, 0.6997], ["Pd", "1b", 0.5, 0.5, 0.21]], "relaxed_in": "r²SCAN", "starting_structure": "a calculated one from the Alexandria database", "slab": {"atoms": 40, "thickness_A": 15.0, "surface_cell": {"a": 3.27, "b": 16.3, "gamma": 90.0}}}, "values": {"mean_surface_energy_J_per_m2": 1.77, "work_function_eV": [3.72, 3.51], "mean_tensile_surface_stress_averaged_over_directions_N_per_m": 1.8, "outer_atoms_move_out_from_slab_middle_A": [{"Hf": -0.24}, {"Hf": -0.09}]}, "ground_state": {"method": "r²SCAN", "program": "dft", "energy_above_hull_meV_per_atom": 0, "magnetic_order": "none"}, "notes_on_the_results": {"notes": ["The cut breaks 7.5 Hf–Pd (2.81 Å), 7.5 Hf–Zr (3.09 Å), 7.5 Mg–Pd (2.79 Å), 7.5 Mg–Zr (3.22 Å), 3.8 Hf–Hf (3.27 Å), 3.8 Mg–Mg (3.27 Å), 3.8 Pd–Pd (3.27 Å), 3.8 Zr–Zr (3.27 Å) and 1.9 Mg–Hf (3.17 Å) bonds per nm², for the two new faces together.", "Another cut of this face gives 1.81 J/m², as the mean of its two sides."]}, "run_times": {"this_property": ["The learned potential PET-OMat, first guess at the structure, which DFT may not use (4 atoms): 9 s on 4 vCPUs (AMD EPYC).", "The learned potential PET-OMat, screening and relaxations of candidate slabs, 3 runs (at most 112 atoms): from 36 s (1 face) to 2.4 min (14 faces) on 16 vCPUs (AMD EPYC), summing to 3.8 min.", "r²SCAN relaxation in a fixed cell (8 atoms, 144 k-points, cell with vacuum, 4 steps): 69 s on 4 vCPUs (Intel Xeon).", "r²SCAN relaxation in a fixed cell, 4 runs (cell with vacuum): from 37 s (20 atoms, 60 k-points, 6 steps) to 75 s (40 atoms, 36 k-points, 5 steps) on 16 vCPUs (AMD EPYC), summing to 3.9 min.", "r²SCAN single point, 6 runs: from 40 s (4 atoms, 2,601 k-points) to 3.9 min (8 atoms, 1,496 k-points) on 4 vCPUs (Intel Xeon), summing to 12 min.", "r²SCAN single point, 4 runs (cell with vacuum): from 52 s (20 atoms, 119 k-points) to 4.1 min (40 atoms, 68 k-points) on 16 vCPUs, summing to 8.1 min.", "Together these used 5.1 vCPU-hours.", "These runs were for 5 cuts of its faces together."]}}